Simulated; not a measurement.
{"formula": "CoZrF6", "space_group": "R-3m", "property": "infrared spectrum", "method": {"name": "r²SCAN+U (U = 2.3 eV on Co), from the harmonic vibrations at Γ and the Born charges, with those charges from Berry phases, and with the electronic permittivity in HSE06", "program": "dft", "known_error": "In our tests of r²SCAN on 200 measured infrared and Raman lines of 41 crystals, half of the frequencies were within 1.6% and nine in ten within 7%, soft ones worst, but no intensity was compared with a measurement; none of those tests was on a magnet."}, "notes": ["In our tests HSE06's electronic permittivity was 5% below the measured one in MnO, and 7 to 25% below PBEsol+U's in four oxides.", "By symmetry, the optical modes are 2A1g + 3Eg, seen in Raman spectra alone; 3A2u + 4Eu, seen in infrared spectra alone; and A1u + A2g, seen in neither.", "Only a few kinds of bond are examined in naming a mode's motion, so it may also stretch others.", "The magnetic order has less symmetry than the atoms, and the modes are averaged over its domains, so any splitting that it causes is left out.", "The lines are at their harmonic, transverse frequencies, and a negative one is imaginary. Stability away from Γ wasn't calculated. Intensities are areas, averaged over directions and for a mole of the formula as it's written. A relative one has the largest as 100, and is null where symmetry forbids the line. Brackets give the direction of the field that is absorbed. Only the main shares of the kinetic energy are given.", "The remaining notes are on the crystal's structure and ground state.", "In our tests on five chlorides and bromides, the gap in r²SCAN with a U was up to 1.5 eV too narrow. We have tested no fluoride, whose gap may be several eV too narrow.", "r²SCAN+U can choose the wrong magnetic order, or give one to a crystal that really has none.", "With a U, an order of the d orbitals can distort a crystal far more than it really does."], "caution": "Some of these results are doubtful; see the notes after them.", "structure": {"cell": {"a": 5.749, "c": 13.852}, "sites": [["Co", "3a", 0, 0, 0], ["Zr", "3b", 0, 0, 0.5], ["F", "18h", 0.165, 0.835, 0.5838]], "relaxed_in": "r²SCAN+U (U = 2.3 eV on Co)", "starting_structure": "a measured one from the Crystallography Open Database"}, "values": {"infrared_active_lines": 7, "strongest_line_cm-1": 514, "its_intensity_km_per_mol": 1609, "total_intensity_km_per_mol": 3053, "highest_polar_longitudinal_frequency_cm-1": 655, "lines": [{"frequency_cm-1": -28, "symmetry": "A2g", "relative_intensity": null, "raman_active": false, "kinetic_energy": "F 100%"}, {"frequency_cm-1": -27, "symmetry": "Eg", "relative_intensity": null, "raman_active": true, "kinetic_energy": "F 100%"}, {"frequency_cm-1": 129, "symmetry": "Eu (⊥ c)", "relative_intensity": 0, "raman_active": false, "kinetic_energy": "F 100%"}, {"frequency_cm-1": 152, "symmetry": "A1u", "relative_intensity": null, "raman_active": false, "kinetic_energy": "F 100%"}, {"frequency_cm-1": 176, "symmetry": "A2u (∥ c)", "relative_intensity": 14, "raman_active": false, "kinetic_energy": "F 65%, Co 27%"}, {"frequency_cm-1": 198, "symmetry": "Eu (⊥ c)", "relative_intensity": 25, "raman_active": false, "kinetic_energy": "F 71%"}, {"frequency_cm-1": 237, "symmetry": "Eg", "relative_intensity": null, "raman_active": true, "kinetic_energy": "F 100%"}, {"frequency_cm-1": 237, "symmetry": "A1g", "relative_intensity": null, "raman_active": true, "kinetic_energy": "F 100%"}, {"frequency_cm-1": 273, "symmetry": "A2u (∥ c)", "relative_intensity": 0, "raman_active": false, "kinetic_energy": "Co 50%, Zr 40%"}, {"frequency_cm-1": 287, "symmetry": "Eu (⊥ c)", "relative_intensity": 0, "raman_active": false, "kinetic_energy": "Co 62%, Zr 34%", "motion": "stretches Co–F"}, {"frequency_cm-1": 482, "symmetry": "Eg", "relative_intensity": null, "raman_active": true, "kinetic_energy": "F 100%", "motion": "stretches Zr–F and Co–F"}, {"frequency_cm-1": 507, "symmetry": "A2u (∥ c)", "relative_intensity": 49, "raman_active": false, "kinetic_energy": "F 82%, Zr 18%", "motion": "stretches Zr–F and Co–F"}, {"frequency_cm-1": 514, "symmetry": "Eu (⊥ c)", "relative_intensity": 100, "raman_active": false, "kinetic_energy": "F 82%, Zr 17%", "motion": "stretches Zr–F and Co–F"}, {"frequency_cm-1": 660, "symmetry": "A1g", "relative_intensity": null, "raman_active": true, "kinetic_energy": "F 100%", "motion": "stretches Zr–F and Co–F"}]}, "ground_state": {"method": "r²SCAN+U", "program": "dft", "energy_above_hull_meV_per_atom": 23, "magnetic_order": "antiferromagnetic"}, "notes_on_the_results": {"notes": ["The Born charges, as means over directions and each element's atoms, are 2.51 for Co, 4.75 for Zr and −1.21 for F. A line's dipole needn't follow from the mean Born charges, since their principal values run from −2.41 to −0.59 for F.", "The lowest vibration at Γ, at 28i cm⁻¹, is too near zero to tell whether the crystal would distort.", "The remaining notes are on the crystal's structure and ground state.", "The crystal's relaxation began in space group Fm-3m with 8 atoms in the primitive cell, and didn't keep that symmetry."]}, "run_times": {"this_property": ["r²SCAN+U finite-difference Γ-point phonons with their ground state (16 atoms, 32 k-points, spin-polarised): 4.8 min on 16 vCPUs (Intel Xeon).", "r²SCAN+U single point with Berry-phase polarisation, 5 runs (16 atoms, 4×4×4 k-mesh, spin-polarised): 38 to 68 s each on 4 vCPUs (Intel Xeon), summing to 4.8 min.", "r²SCAN+U single point with Berry-phase polarisation, 10 runs (16 atoms, 4×4×4 k-mesh, spin-polarised): 19 to 57 s each on 16 vCPUs, summing to 6.5 min.", "HSE06 single point (16 atoms, 15 k-points, spin-polarised): 1.9 min on 16 vCPUs (Intel Xeon).", "HSE06 DFPT permittivity and Born charges with their ground state (16 atoms, 15 k-points, spin-polarised): 7.3 min on 32 vCPUs (Intel Xeon).", "Together these used 7.8 vCPU-hours."]}}